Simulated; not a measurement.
{"formula": "Ba(PF6)2", "space_group": "P1", "property": "second-order optical susceptibility", "method": {"name": "r²SCAN perturbation theory to third order, for the electrons at low frequency with the ions held, on the structure from r²SCAN+rVV10", "program": "The DFT code, with our own scripts for the figures over directions", "known_error": "In our tests on 17 crystals with gaps over 1.5 eV in r²SCAN, a main entry was typically 15% from the one measured with infrared light and at worst 3 times it, in NaNO₂, and small entries were far rougher."}, "notes": ["The response has local fields but no excitons, and keeps r²SCAN's own gap, which is about 8.6 eV on its k-mesh, though a mesh can miss the band edges.", "d is half of χ⁽²⁾, in Voigt's notation with x along a and y in the plane of a and b. Symmetry, and Kleinman's at low frequency, gives the entries that aren't listed, and all change sign in the inverted crystal.", "A powder's d is Kurtz and Perry's root mean square over orientations, which ignores phase matching. The largest d is a size, without its sign.", "Miller's ratio is the powder's d over the cube of the mean linear susceptibility.", "The remaining notes are on the crystal's structure and ground state.", "The gap of a halide in r²SCAN+rVV10 is typically 25 to 35% too narrow, by our tests."], "caution": "The crystal's structure or ground state is in some doubt; see the notes after the results.", "structure": {"cell": {"a": 4.882, "b": 5.206, "c": 9.242, "alpha": 76, "beta": 74.51, "gamma": 62.12}, "sites": [["Ba", "1a", 0, 0, 0], ["P", "1a", 0.4974, 0.545, 0.2657], ["P", "1a", 0.8795, 0.6899, 0.7357], ["F", "1a", 0.0377, 0.5253, 0.8971], ["F", "1a", 0.0714, 0.8837, 0.7053], ["F", "1a", 0.1601, 0.4382, 0.6507], ["F", "1a", 0.1211, 0.73, 0.2947], ["F", "1a", 0.4594, 0.4692, 0.1036], ["F", "1a", 0.4799, 0.2525, 0.3504], ["F", "1a", 0.5154, 0.848, 0.1559], ["F", "1a", 0.539, 0.6333, 0.4045], ["F", "1a", 0.5938, 0.9377, 0.8456], ["F", "1a", 0.6796, 0.4954, 0.7939], ["F", "1a", 0.7134, 0.8556, 0.5973], ["F", "1a", 0.8758, 0.3745, 0.2088]], "relaxed_in": "r²SCAN+rVV10", "starting_structure": "a guess, made by putting other elements into another crystal's structure, and relaxing or resizing it with learned potentials"}, "values": {"powder_d_pm_per_V": 0.28, "largest_d_with_pump_and_harmonic_polarised_alike_pm_per_V": 0.41, "light_polarised_for_that_d": "at θ = 90° from z and φ = 90° from x", "d_pm_per_V": {"d22": 0.41, "d16": -0.32, "d14": -0.17, "d23": -0.04, "d31": -0.01, "d33": 0.01, "d11": 0.0, "d32": 0.0, "d12": 0.0, "d13": 0.0}, "refractive_indices_for_light_polarised": {"at θ = 29° from z and φ = −172° from x": 1.388, "at θ = 61° from z and φ = 0° from x": 1.396, "at θ = 86° from z and φ = 92° from x": 1.403}, "miller_ratio_pm_per_V": 0.324}, "ground_state": {"method": "r²SCAN+rVV10", "program": "dft", "energy_above_hull_meV_per_atom": 0, "magnetic_order": "none"}, "notes_on_the_results": {"notes": ["The remaining notes are on the crystal's structure and ground state.", "Learned potentials relaxed some other structures of this formula and put them higher, and DFT didn't calculate them, so one may still be lower."]}, "run_times": {"this_property": ["r²SCAN DFPT Raman tensors and χ⁽²⁾ with their ground state (15 atoms, 24 k-points, 48-point k-mesh for the density and further k-points of its own for the field's response): 58 s on 16 vCPUs (Intel Xeon)."]}}